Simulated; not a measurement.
{"formula": "CrVAsO6", "space_group": "P4_2nm", "property": "band gap", "method": {"name": "HSE06, without phonons or spin–orbit coupling", "program": "dft", "known_error": "In our tests on 44 magnetic insulators of 3d metals, HSE06 missed the measured gap, mostly an edge of absorption, by 0.7 eV on average, and was usually too wide."}, "notes": ["Excitations within a partly filled d shell can absorb light far below this gap.", "The remaining notes are on the crystal's structure and ground state.", "r²SCAN+U can choose the wrong magnetic order, or give one to a crystal that really has none."], "structure": {"cell": {"a": 4.441, "c": 8.74}, "sites": [["Cr", "2a", 0, 0, 0], ["V", "2a", 0, 0, 0.3309], ["As", "2a", 0, 0, 0.6642], ["O", "4c", 0.1883, 0.1883, 0.503], ["O", "4c", 0.1944, 0.1944, 0.8217], ["O", "4c", 0.2077, 0.2077, 0.1662]], "relaxed_in": "r²SCAN+U (U = 1 eV on Cr and 1 eV on V)", "starting_structure": "a calculated one from the Alexandria database"}, "values": {"band_gap_eV": 2.55, "gap_type": "direct", "valence_top_at": "M", "conduction_bottom_at": "M", "least_direct_gap_eV": 2.55, "sizes_of_the_largest_moments_within_atomic_spheres_μB": {"Cr": 2.4, "V": 0.82}}, "ground_state": {"method": "r²SCAN+U", "program": "dft", "energy_above_hull_meV_per_atom": 0, "band_gap_eV": 1.14, "magnetic_order": "antiferromagnetic"}, "run_times": {"this_property": ["HSE06 single point with band energies (18 atoms, 75 k-points, bands at 5 k-points, spin-polarised): 65 s on 16 vCPUs (AMD EPYC)."]}}